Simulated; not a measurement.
{"formula": "YAsO4", "space_group": "I4_1/amd", "property": "point defect", "of": {"defect": "Cl on O's site"}, "method": {"name": "r²SCAN supercell at one k-point, searched from several starting structures in PBEsol, relaxed in VASP, given its energies by single points in our DFT code, corrected for its size, and set against HSE06's band edges", "program": "VASP 6.6.1 for the supercells' structures, with our DFT code for their energies, our DFT code for the band edges and the permittivity, and pydefect 0.10.1 for the correction", "known_error": "Twenty donors' levels were 0.15 eV from measured ones on average, but the seven deeper than 0.1 eV were 0.4 off and the worst 1.4; formation energies were 0.5 eV off for Schottky and Frenkel pairs, nearly all in halides, and a like calculation of neutral oxygen vacancies was 0.8 eV off. All those tests but the oxygen vacancies' had VASP's energies for the supercells, and not our DFT code's. The cells weren't relaxed again in our DFT code, which would usually change the energies only slightly. A capture's relaxation and emission peak are more sensitive to that."}, "notes": ["Charges from +1 to −1 were calculated, in a supercell of 48 atoms whose images lie 9.5 Å apart. There, at one mean-value k-point, away from Γ, VASP relaxed twelve defect structures with PBEsol, and then, with r²SCAN, the best at each charge that the defect held. A relaxation stops, often at its first step in the second functional, once it is predicted to gain under 4 meV more in the first or 8 meV in the second, and that gain is counted. One that runs out of steps may have up to 50 meV left. The size correction (after Kumagai and Oba) uses a static permittivity of 8.9 to 10.2 by axis.", "The remaining notes are on the crystal's structure and ground state.", "The gap in r²SCAN is typically 20 to 30% too narrow, by our tests."], "caution": "Some of these results are doubtful; see the notes after them.", "values": {"host_band_gap_eV": 6.11, "stable_charges": [1, -1], "further_charges_may_be_stable": true, "transition_levels": [{"charges": "+1/-1", "above_valence_band_eV": 3.64, "below_conduction_band_eV": 2.47}], "formation_energy_with_fermi_level_at_valence_band_top_eV": {"+1": -0.64, "0": 3.09, "-1": 6.64}, "formation_energy_with_fermi_level_in_mid_gap_eV": 2.42, "growth_for_these_energies": {"favours_the_defect": "most", "chemical_potentials_from_elements_at_0_K_eV": {"Cl": -1.2, "O": -2.1}, "in_equilibrium_with": ["Cl₂ gas at 1000 K and 1 bar", "solid Y₅As₄O₁₂Cl₃ (structure by analogy)", "solid YAs₂O₄Cl (structure by analogy)"]}, "capture_of_a_carrier": {"charge_before": -1, "captures": "hole", "zero_phonon_line_eV": 3.56, "relaxation_energy_eV": 1.28, "mean_phonon_energy_meV": 60, "huang_rhys_factor": null, "classical_barrier_to_nonradiative_capture_eV": null, "emission_peak_if_radiative_eV": 2.27, "emission_width_at_300_K_eV": 0.72}}, "structure": {"origin_choice": 2, "cell": {"a": 7.067, "c": 6.297}, "sites": [["Y", "4a", 0, 0.75, 0.125], ["As", "4b", 0, 0.25, 0.375], ["O", "16h", 0, 0.0686, 0.2008]], "relaxed_in": "r²SCAN", "starting_structure": "a calculated one from the Materials Project"}, "ground_state": {"method": "r²SCAN", "program": "our DFT code", "energy_above_hull_meV_per_atom": 0, "magnetic_order": "none"}, "notes_on_the_results": {"notes": ["Aligned by the mean electrostatic potential, HSE06's valence-band top lies 0.83 eV below r²SCAN's, and its conduction-band bottom 0.43 eV above r²SCAN's, whose gap is 4.85 eV with the supercell's settings. Unless it is said below, a deep level stays put while those edges move, so its depth changes by that edge's shift.", "The formation energies and levels are from single points in our DFT code with r²SCAN, at the same k-point, on the structures that VASP relaxed: the perfect cell's and the defect's at charges of +1, 0 and −1. The elements' energies are our DFT code's too, as the chemical potentials are. The structures, the spins, the orbitals that decide which states count and the relaxation that follows a capture are VASP's. So are r²SCAN's own gap and band edges above, and the energy by which the perfect crystal traps a carrier, which therefore compares only roughly with the energies here.", "The level (+1/−1) takes more than one electron at once, but there the charge 0 lies 0.09 eV higher, so near that a negative U isn't shown.", "At a charge of +1, it has 1 As at 2.14 Å and 2 Y at 2.62 to 2.77 Å, where O had 1 As at 1.69 Å and 2 Y at 2.30 to 2.42 Å, and lies 0.6 Å off the site. At a charge of −1, it has 2 Y at 2.48 to 2.63 Å, 6 O at 2.71 to 3.00 Å and 1 As at 2.83 Å, where O had 1 As at 1.69 Å, 2 Y at 2.30 to 2.42 Å and 6 O at 2.56 to 3.03 Å, and lies 0.3 Å off the site, and one As atom has moved 1.2 Å away from the defect's site.", "At a charge of −1 the defect can capture a hole from the valence-band top, which frees 3.56 eV. The atoms then move, by 3.1 amu^½ Å in mass-weighted distance, and give 1.28 eV to phonons, so the emission peaks at 2.27 eV. Of that relaxation, 0.29 eV is the correction for the cell's size, mostly for the ions' polarisation beyond it. The motion and its forces are only those within the cell. By the forces that set off that motion, the phonons' mean energy is 60 meV. That makes the band 0.65 eV wide at half its height in the cold, and 0.72 eV at 300 K. The classical barrier to capture and the Huang–Rhys factor are too sensitive to the small forces that were left on the initial structure to be given. Any error in HSE06's gap passes into these energies. This capture is at the level (0/−1), 3.56 eV above the valence-band top and 2.56 eV below the conduction-band bottom. That isn't among the levels above, since the state at a charge of 0 misses being stable by 0.09 eV where it comes nearest. In that state, with one unpaired electron and 78% of the atoms' spin on one As and three O, it has 2 Y at 2.52 to 2.66 Å, 1 As at 2.56 Å and 6 O at 2.72 to 2.99 Å, where O had 1 As at 1.69 Å, 2 Y at 2.30 to 2.42 Å and 6 O at 2.56 to 3.03 Å, and one As atom has moved 1.0 Å away from the defect's site. Stiff modes rule the phonons' mean energy, so a Huang–Rhys factor made from it would be a lower bound. The hole is taken from its band's edge, though by this method it first traps itself in this crystal, by 0.55 eV, which would lower the zero-phonon line by as much. In our tests in GaN, this method's emission peaks were 0.15 to 0.9 eV too low.", "Cl₂ and O₂ are taken as no richer than at 1000 K and 1 bar, and all else is at 0 K. With the Fermi level less than 0.64 eV above the valence-band top its energy is below zero, so it would form until it had pushed the Fermi level back. The supercell's shape and volume were held, and the strain around this Cl reaches its images, so the formation energies may be too high or too low.", "Only the nearest neighbours are listed, so longer bonds may be left out. HSE06 often makes so wide a gap too narrow, by a few tenths of an eV or, in the widest, by over 2 eV, so levels may lie further from one edge or both than is given, and one just inside the true gap may be missed. The edges' error also passes into the formation energies of charged states, and of those with a shallow or localised carrier."]}, "run_times": {"this_property": ["Our DFT code, r²SCAN single point, 5 runs: from 3 s (12 atoms, 4×4×4 k-mesh) to 16 s (48 atoms, 1 k-point) on 4 vCPUs (Intel Xeon), summing to 49 s.", "Our DFT code, HSE06 single point with band energies (12 atoms, 32 k-points, bands at 2 k-points): 23 s on 16 vCPUs (AMD EPYC).", "Our DFT code, r²SCAN single point with band energies (12 atoms, 5×5×5 k-mesh, bands at 4 k-points): 7 s on 4 vCPUs (AMD EPYC).", "Our DFT code, r²SCAN DFPT Γ-point phonons, permittivity and Born charges with their ground state (12 atoms, 4×4×4 k-mesh, further k-points of its own for the field's response): 17 s on 16 vCPUs (AMD EPYC).", "pydefect, finite-size charge corrections, 11 runs: 2 to 3 s each on 4 vCPUs, summing to 29 s.", "Its runs, timed or not, include those on the perfect crystal, and any on an element, but not those behind its hull of competing phases."]}}